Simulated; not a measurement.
{"formula": "InSb", "space_group": "F-43m", "property": "a dopant's or impurity's charge states, levels and formation energy", "of": {"defect": "interstitial Pd"}, "series": ["Guests between the atoms in InSb (F-43m)", "Pd between the atoms in different crystals"], "results": {"r²SCAN+rVV10": {"method": {"name": "r²SCAN+rVV10 supercell at one k-point, searched from several starting structures in PBEsol, corrected for its size, and set against HSE06's band edges, with the energies of the states that are stable or nearly so from a larger supercell of 128 atoms at four k-points", "program": "VASP 6.6.1 for the supercells and the alignment of the band edges, and our DFT code for the host's permittivities, gap in HSE06 and competing phases, with our own scripts for the search, the relaxations and the size correction", "known_error": "As it's run here, against 10 measured levels of interstitials (all in Si or Ge), this method was 0.08 eV off on average, or 7% of the gap (18% at worst), where guessing mid-gap is 27% off. Any that it didn't find in the gap (2) count as at its edge. That passed our mark. As it's run here, against 33 measured levels of 4d and 5d metals on a site (21 in Si or Ge), this method was 0.18 eV off on average, or 14% of the gap (35% at worst), and mostly too high, where guessing mid-gap is 26% off. Any that it didn't find in the gap (5) count as at its edge. That passed our mark. For impurities of all sorts it missed our pass mark in Ge, since it lacked over a fifth of the levels and it often mistook the change from one guest to another: 29 levels were 24% of the gap off on average, and mostly too high. The tests of the method as it's run here weren't blind: the calculation, and our rules for which values count, were refined after results on those cases had been seen, though nothing was fitted to them. Formation energies were checked only for 8 interstitial 3d metals in Si, and were 0.43 eV (16%) from measured ones on average, and mostly too low.", "formation_energies": "They are VASP's, all lowered by 0.04 eV, which is our DFT code's difference from it on single points at a charge of 0, each with its own elements. That is because VASP's PAW files here are lighter."}, "values": {"host_band_gap_in_HSE06_eV": 0.36, "stable_charges": [0], "further_charges_may_be_stable": true, "transition_levels": [], "formation_energy_with_fermi_level_at_valence_band_top_eV": {"+3": 2.24, "+2": 1.55, "+1": 1.41, "0": 1.35}, "formation_energy_with_fermi_level_in_mid_gap_eV": 1.35, "growth_for_these_energies": {"favours_the_defect": "most", "chemical_potentials_from_elements_at_0_K_eV": {"Pd": -0.9}, "in_equilibrium_with": ["solid PdSb₂ from the Materials Project", "solid Pd₂In₃ from the Materials Project"]}}, "bader_charges": {"method": "Bader's partition of r²SCAN+rVV10's density in our DFT code, on VASP's structures and spins, in units of e. They are usually much smaller than formal charges.", "by_the_cell's_charge": {"0": {"guest": -0.43, "nearest_neighbours": [{"element": "In", "count": 3, "mean_charge": 0.55, "in_the_perfect_crystal": 0.53}, {"element": "Sb", "count": 3, "mean_charge": -0.46, "in_the_perfect_crystal": -0.53}]}}}, "second_code": {"method": "Our DFT code repeated the stable states in r²SCAN+rVV10 as single points on VASP's structures and spins, with its own PAW files and its own energies of the elements. It then searched each for a lower electronic state, with the spin free and the atoms held. The structures, the band edges, any change in a larger supercell and any hydrogen-like estimate are taken from the first calculation, so those aren't checked.", "formation_energy_from_the_elements_in_mid_gap": {"VASP_eV": 0.49, "dft_eV": 0.45, "difference_as_percent": -7.4}, "search_by_charge": {"0": "It found no state more than 0.05 eV lower."}}}, "HSE06": {"method": {"name": "HSE06 supercell at one k-point, with the atoms relaxed from where r²SCAN+rVV10 left them after a search in PBEsol, and corrected for its size, with r²SCAN+rVV10's changes of energy in a larger supercell of 128 atoms at four k-points", "program": "Our DFT code, after the semilocal runs in VASP 6.6.1, with our own scripts for the search, the relaxations and the size correction", "known_error": "As it's run here, against 9 measured levels of interstitials (all in Si or Ge), this method was 0.13 eV off on average, or 12% of the gap (28% at worst), where guessing mid-gap is 26% off. Any that it didn't find in the gap (2) count as at its edge. That missed our pass mark, since it lacked over a fifth of the levels. It gave no value for 1 more. As it's run here, against 33 measured levels of 4d and 5d metals on a site (21 in Si or Ge), this method was 0.12 eV off on average, or 10% of the gap (32% at worst), and mostly too high, where guessing mid-gap is 26% off. Any that it didn't find in the gap (6) count as at its edge. That passed our mark. For impurities of all sorts it missed our pass mark in Ge, since it lacked over a fifth of the levels and it often mistook the change from one guest to another: 30 levels were 24% of the gap off on average, and mostly too high. The tests of the method as it's run here weren't blind: the calculation, and our rules for which values count, were refined after results on those cases had been seen, though nothing was fitted to them."}, "values": {"host_band_gap_eV": 0.36, "stable_charges": [0], "further_charges_may_be_stable": true, "transition_levels": []}}, "DD-RSH-CAM": {"method": {"name": "DD-RSH-CAM supercell at one k-point, with the atoms relaxed from where r²SCAN+rVV10 left them after a search in PBEsol, and corrected for its size, with r²SCAN+rVV10's changes of energy in a larger supercell of 128 atoms at four k-points", "program": "Our DFT code, after the semilocal runs in VASP 6.6.1, with our own scripts for the search, the relaxations and the size correction", "known_error": "As it's run here, against 9 measured levels of interstitials (all in Si or Ge), this method was 0.23 eV off on average, or 20% of the gap (54% at worst), and mostly too high, where guessing mid-gap is 26% off. Any that it didn't find in the gap (2) count as at its edge. That missed our pass mark, since it lacked over a fifth of the levels. It gave no value for 1 more. As it's run here, against 31 measured levels of 4d and 5d metals on a site (21 in Si or Ge), this method was 0.17 eV off on average, or 13% of the gap (32% at worst), and mostly too high, where guessing mid-gap is 25% off. Any that it didn't find in the gap (6) count as at its edge. That passed our mark. It gave no value for 2 more. For impurities of all sorts it missed our pass mark in Ge, since it lacked over a fifth of the levels and it often mistook the change from one guest to another: 30 levels were 23% of the gap off on average, and mostly too high. The tests of the method as it's run here weren't blind: the calculation, and our rules for which values count, were refined after results on those cases had been seen, though nothing was fitted to them."}, "values": {"host_band_gap_eV": 0.44, "stable_charges": [0], "further_charges_may_be_stable": true, "transition_levels": []}}}, "agreement": "The functionals r²SCAN+rVV10, HSE06 and DD-RSH-CAM agree that this defect stays neutral, with no donor or acceptor level. Further charges may be stable in each. These results aren't independent: the hybrids start from r²SCAN+rVV10's structures and spins, or from each other's, and try no other charge, and r²SCAN+rVV10 takes HSE06's band edges.", "formation_energy_from_the_elements_in_mid_gap": {"about": "The guest comes from its element at 0 K, and any atom that it replaces returns to its own, so no compound limits their chemical potentials. The Fermi level is in the middle of HSE06's gap, and each method has its own lowest charge there. The elements have r²SCAN's structures and magnetic orders in each method, but for weak moments and moves worth under 0.05 eV, and any change that r²SCAN found in a larger supercell is added in each. Unless it's noted otherwise, the r²SCAN and rev-vdW-DF2 values are VASP's, shifted by our DFT code's difference from it on single points in r²SCAN. The HSE06 value comes from the same code and supercells as its levels, with no dispersion forces. The rev-vdW-DF2 value comes from single points in VASP on r²SCAN's structures and spins, at each charge within 0.5 eV of the lowest in r²SCAN. HSE06's and rev-vdW-DF2's formation energies haven't been checked against measurements. HSE06's value rests on elemental Pd, and a hybrid is poorly suited to a metal with partly filled d bands.", "r²SCAN+rVV10": {"program": "VASP, shifted towards our DFT code", "charge": 0, "energy_eV": 0.45}, "HSE06": {"program": "our DFT code", "charge": 0, "energy_eV": 0.05, "by_charge_with_fermi_level_at_valence_band_top_eV": {"0": 0.05}}, "rev-vdW-DF2": {"program": "VASP, shifted towards our DFT code", "charge": 0, "energy_eV": 0.47}, "agreement": {"on_the_sign": "too near zero to tell", "spread_eV": 0.42, "spread_as_percent_of_the_mean_size": 130}}, "explaining_quantities": {"about": "These are for the first supercell, and the charges that came out stable, except those whose energy is only an estimate. Each functional relaxes from the last one's structure, and stops once it's predicted to gain under 8 meV more (16 in r²SCAN, after its first step), so distances may be a few hundredths of an Å off its own minimum, or still the last one's. One k-point can split bonds that should be equal, by as much as 6% for a soft centre in a narrow gap, and so a splitting of that size doesn't show a real distortion. A guest's move off its site may be false too. Orbitals are Kohn–Sham ones at the supercell's one k-point, which misses the band edges, and count from that functional's own valence-band top with no correction for the cell's charge, so they aren't transition levels. The nearest atoms needn't all be bonded.", "host_band_edges_on_r²SCAN+rVV10's_structure_with_the_mean_potentials_aligned": {"r²SCAN+rVV10": {"valence_band_top_eV": 0.0, "conduction_band_bottom_eV": 0.11}, "HSE06": {"valence_band_top_eV": -0.2, "conduction_band_bottom_eV": 0.16}}, "host_static_permittivity_in_HSE06_principal_values": [16.0, 16.0, 16.0], "r²SCAN+rVV10": {"moments_and_shares": "within VASP's atomic spheres", "by_charge": {"0": {"no_atom_moved_in_this_functional": true, "nearest_atoms_Å": {"Sb": [2.74, 2.74, 2.74], "In": [2.75, 2.76, 2.76]}, "largest_move_of_a_host_atom_Å": 0.07, "the_cell's_moment_μB": 0, "highest_filled_orbital": {"eV": -0.03, "percent_on_the_guest": 10}, "lowest_empty_orbital": {"eV": 1.22, "percent_on_the_guest": 3}}}}, "HSE06": {"moments_and_shares": "Hirshfeld's and Voronoi's, in our DFT code", "by_charge": {"0": {"no_atom_moved_in_this_functional": true, "nearest_atoms_Å": {"Sb": [2.74, 2.74, 2.74], "In": [2.75, 2.76, 2.76]}, "largest_move_of_a_host_atom_Å": 0.07, "the_cell's_moment_μB": 0, "highest_filled_orbital": {"eV": -0.09, "percent_on_the_guest": 4}, "lowest_empty_orbital": {"eV": 1.57, "percent_on_the_guest": 2}}}}, "DD-RSH-CAM": {"moments_and_shares": "Hirshfeld's and Voronoi's, in our DFT code", "by_charge": {"0": {"nearest_atoms_Å": {"Sb": [2.75, 2.75, 2.75], "In": [2.76, 2.76, 2.77]}, "largest_move_of_a_host_atom_Å": 0.07, "the_cell's_moment_μB": 0, "highest_filled_orbital": {"eV": -0.09, "percent_on_the_guest": 3}, "lowest_empty_orbital": {"eV": 1.59, "percent_on_the_guest": 2}}}}}, "structure": {"host": {"relaxed_in": "r²SCAN+rVV10", "relaxed_by": "our DFT code", "cell": {"a": 6.521}, "sites": [["In", "4a", 0, 0, 0], ["Sb", "4c", 0.25, 0.25, 0.25]], "starting_structure": "a measured one from the Crystallography Open Database"}, "defect_in_r²SCAN+rVV10": {"supercell_vectors_Å": [[9.781, 0.0, -9.781], [0.0, 9.781, -9.781], [9.781, 9.781, 0.0]], "the_16_nearest_atoms_from_the_guest_by_charge_Å": {"0": [["Sb", 0.87, -0.85, 2.46], ["Sb", 0.86, 2.45, -0.88], ["Sb", -2.46, -0.86, -0.87], ["In", -0.76, -2.53, 0.77], ["In", 2.53, 0.78, 0.76], ["In", -0.77, 0.76, -2.54], ["Sb", -2.39, 2.39, 2.38], ["In", -4.04, 0.78, 0.76], ["In", -0.77, 4.04, 0.77], ["In", -0.77, 0.79, 4.04], ["In", 2.48, -2.48, -2.48], ["Sb", 0.86, -4.13, -0.86], ["Sb", 4.13, -0.86, -0.87], ["Sb", 0.86, -0.86, -4.15], ["Sb", -2.41, -4.11, 2.4], ["Sb", 4.12, 2.42, 2.4]]}}}, "notes": {"on all the methods": ["Charges from +4 to 0 were calculated, in a supercell of 54 atoms whose images lie 13.8 Å apart. There, at one mean-value k-point, away from Γ, VASP relaxed 110 defect structures with PBEsol, and then, with r²SCAN+rVV10, the best at each charge that the defect held. A relaxation stops, often at its first step in the second functional, once it is predicted to gain under 4 meV more in the first or 8 meV in the second (16 after its first step), and that gain is counted. One that runs out of steps may have up to 50 meV left. The size correction (after Kumagai and Oba) uses a static permittivity of 16.0, from our DFT code's perturbation theory with HSE06. That permittivity may not be converged. Of the structures in PBEsol, 76 began from random places, at charges of +3, +2, +1 and 0, and 26 of these came to no usable end. An earlier best structure at each such charge was also relaxed further in PBEsol, towards a tolerance of 0.2 meV. Where PBEsol left other forms near the best there, the lowest few were relaxed in r²SCAN+rVV10 too. Last, two in PBEsol began from the best structure of a nearby charge. That stage, with its finds carried to nearby charges, lowered the first supercell's own state by 0.26 eV at +2. Since the first supercell's size can decide between close structures, two more of them, at a charge of 0, were relaxed in r²SCAN+rVV10 in a larger one too. No clearly lower state came of that.", "Only its likeliest places and some random ones were calculated, so a lower one may have been missed.", "A guest that takes a host atom's site, and leaves that atom between the others, can count as this defect too, but the search often misses such forms. The values aren't compared with those of the two as separate defects, which may cost less.", "Only the nearest neighbours are listed, so longer bonds may be left out.", "Every value leaves out spin–orbit coupling.", "The host was relaxed with its symmetry kept. On a coarser k-mesh that both codes took, VASP's gap with the supercell's PAW files differs from our DFT code's in HSE06 by +0.021 eV (+5.8%), and in DD-RSH-CAM by +0.098 eV (+22.5%). The conduction-band bottom is set by our DFT code's gap, so depths below it from VASP's cells would change by as much against VASP's own.", "DD-RSH-CAM's share of exact exchange comes from the electronic permittivity in HSE06, since r²SCAN nearly closes the gap, and wasn't made self-consistent. Fitted to the screening in the random-phase approximation on r²SCAN's bands, its inverse range is 1.12 Å⁻¹.", "Spin–orbit coupling closes the host's gap in r²SCAN, or nearly does, and may invert its bands, so that gap's change may understate how far the edges move.", "The search can still miss a lower structure. In 91 settled defects of a random sample, twelve further random starting structures at each charge that they held lowered the least energy at some Fermi level by over 0.1 eV in 11, in r²SCAN's first supercell. The median of those falls was 0.4 eV (17% of the gap), and the largest 1.9 eV. Counting unstable charges too, 27 of 424 states fell by over 0.1 eV. This record's search had one more round than was tested there, and how often that still misses a structure wasn't measured.", "At a charge of +2, the search's last stage replaced its earlier state, for a gain of under 0.5 eV. That earlier state could still be the lower in a larger supercell or a hybrid.", "To scale any error here, 0.1 eV is 28% of this crystal's gap in HSE06. The tests and other runs of ours that the methods' notes cite mostly used earlier builds of the programs."], "on r²SCAN+rVV10": ["Aligned by the mean electrostatic potential, HSE06's valence-band top lies 0.20 eV below r²SCAN+rVV10's, and its conduction-band bottom 0.05 eV above r²SCAN+rVV10's, whose gap is 0.11 eV with the supercell's settings. Spin–orbit coupling is left out, and may narrow that gap by up to a few tenths of an eV. Unless it is said below, a deep level stays put while those edges move, so its depth changes by that edge's shift.", "With r²SCAN+rVV10, VASP also relaxed the states that are stable or nearly so in a larger supercell, of 128 atoms whose images lie 18.4 Å apart, and corrected them likewise. That changed their energies by +0.06 eV at +2, +0.06 eV at +1 and +0.07 eV at 0. In that cell they and the perfect crystal were last relaxed with four k-points in place of one, which by itself changed their energies by up to 0.05 eV, except that a state with a trapped or a widely spread carrier kept one, and takes that change from a state without it. The results include those changes, while the structures are the first cell's. Any other charge takes the change of the nearest one that was repeated. Counting from the valence-band top, the first cell alone gave no level in the gap.", "The defect is neutral at every Fermi level, with no level in the gap. No positive state was found to be stable in the gap (though the crossing (+1/0) lies only 0.06 eV inside the valence band).", "At a charge of 0, it has 3 Sb at 2.74 Å and 3 In at 2.76 Å.", "From its element at 0 K, whatever else that would form, it costs 0.90 eV less.", "Where Pd has a partly filled d or f shell, its levels are less sure, since r²SCAN misplaces such a shell. No run was made at a negative charge, since the search stops where PBEsol shows no level of the defect's own for more electrons, so such a state isn't ruled out. At a charge of +1 the defect misses being stable only because an empty level with a wide orbital is taken to move with the valence-band top. If that level is really the defect's own, the defect may turn positive in the gap after all.", "With the Fermi level at the valence-band top, the formation energy is 3.09 eV at a charge of +4. By these runs that charge is never stable, and in a larger cell the defect may not keep it.", "At a charge of +3, +2 and +1, where it isn't stable, the last carriers may be the band's own, which only so small a cell holds near the defect.", "The chemical potentials rest on energies at 0 K in r²SCAN+rVV10, by our DFT code, of the elements, the host and any competing phases, each relaxed within its symmetry and searched for lower magnetic states in small cells. Those phases were picked from lists of known and predicted crystals by earlier calculations and learned potentials' estimates, so one may have been missed. Unmeasured cells that seem to be only the host with a little of the guest weren't counted."], "on HSE06": ["Our DFT code then relaxed the perfect cell and six of the defect's structures in HSE06, on the same lattice but without dispersion forces. The perfect cell's atoms hardly moved. The valence-band top is the perfect cell's highest level, moved by HSE06's step from its k-point to the true top, and the gap of 0.4 eV is HSE06's by our DFT code. Spin–orbit coupling is left out, and may narrow that gap by up to a few tenths of an eV.", "At each structure's end our DFT code searched for a lower electronic state, with the net spin free. The atoms were held in that search, so it can miss a state that is lower only once they have moved. For the states that count it found none more than 0.03 eV lower.", "With r²SCAN+rVV10, VASP also relaxed the states that are stable or nearly so in a larger supercell, of 128 atoms whose images lie 18.4 Å apart, and corrected them likewise. That changed their energies by +0.06 eV at +2, +0.06 eV at +1 and +0.07 eV at 0. In that cell they and the perfect crystal were last relaxed with four k-points in place of one, which by itself changed their energies by up to 0.05 eV, except that a state with a trapped or a widely spread carrier kept one, and takes that change from a state without it. HSE06 wasn't run in that cell, and its energies at those charges are given the same changes. Any other charge takes the change of the nearest one that was repeated.", "The defect is neutral at every Fermi level, with no level found in the gap. No positive state was found to be stable in the gap (though the crossing (+1/0) lies only 0.04 eV inside the valence band). No negative state was found to be stable in the gap.", "Counting from the valence-band top, the study from r²SCAN+rVV10's energies, in the same gap, has no level in the gap.", "At a charge of 0, it has 3 Sb at 2.74 Å and 3 In at 2.76 Å.", "The defect's own relaxation in HSE06 gained 0.04 eV at +4, 0.01 eV at +3, 0.01 eV at +2, 0.01 eV at +1 and 0.00 eV at 0.", "Where Pd has a partly filled d or f shell, its levels are less sure, since its starting structures and spins come from semilocal functionals, and a hybrid too can misplace such a shell. No run was made at a negative charge, since the search stops where PBEsol shows no level of the defect's own for more electrons, so such a state isn't ruled out."], "on DD-RSH-CAM": ["Our DFT code then relaxed the perfect cell and six of the defect's structures in DD-RSH-CAM, on the same lattice but without dispersion forces. The perfect cell's atoms hardly moved. The valence-band top is the perfect cell's highest level, moved by DD-RSH-CAM's step from its k-point to the true top, and the gap of 0.4 eV is DD-RSH-CAM's by our DFT code. Spin–orbit coupling is left out, and may narrow that gap by up to a few tenths of an eV. DD-RSH-CAM's share of exact exchange falls from 100% at short range to 7% at long range, which is the inverse of the crystal's electronic permittivity, and is half way between at 0.4 Å.", "At each structure's end our DFT code searched for a lower electronic state, with the net spin free. The atoms were held in that search, so it can miss a state that is lower only once they have moved. For the states that count it found none more than 0.03 eV lower.", "With r²SCAN+rVV10, VASP also relaxed the states that are stable or nearly so in a larger supercell, of 128 atoms whose images lie 18.4 Å apart, and corrected them likewise. That changed their energies by +0.06 eV at +2, +0.06 eV at +1 and +0.07 eV at 0. In that cell they and the perfect crystal were last relaxed with four k-points in place of one, which by itself changed their energies by up to 0.05 eV, except that a state with a trapped or a widely spread carrier kept one, and takes that change from a state without it. DD-RSH-CAM wasn't run in that cell, and its energies at those charges are given the same changes. Any other charge takes the change of the nearest one that was repeated.", "The defect is neutral at every Fermi level, with no level found in the gap. No positive state was found to be stable in the gap (though +1 misses by under 0.01 eV). No negative state was found to be stable in the gap.", "Counting from the valence-band top, the study from r²SCAN+rVV10's energies, in HSE06's gap of 0.4 eV, has no level in the gap.", "At a charge of 0, it has 3 Sb at 2.75 Å and 3 In at 2.76 Å.", "The defect's own relaxation in DD-RSH-CAM gained 0.02 eV at +4, 0.01 eV at +3, 0.01 eV at +2, 0.01 eV at +1 and 0.01 eV at 0.", "Where Pd has a partly filled d or f shell, its levels are less sure, since its starting structures and spins come from semilocal functionals, and a hybrid too can misplace such a shell. No run was made at a negative charge, since the search stops where PBEsol shows no level of the defect's own for more electrons, so such a state isn't ruled out."]}, "run_times": ["HSE06 single point, with a search for lower states, in our DFT code (54 atoms): 302 s on 8 vCPUs (AMD EPYC).", "HSE06 relaxation, with a search for lower states, in our DFT code, 7 runs (54 to 55 atoms): 134 to 2,783 s each on 8 vCPUs (AMD EPYC, Intel Xeon).", "HSE06 band edges of the host in our DFT code (2 atoms): 6 s on 16 vCPUs (AMD EPYC).", "DD-RSH-CAM single point, with a search for lower states, in our DFT code (54 atoms): 335 s on 8 vCPUs (AMD EPYC).", "DD-RSH-CAM relaxation, with a search for lower states, in our DFT code, 7 runs (54 to 55 atoms): 185 to 2,078 s each on 8 vCPUs (AMD EPYC, Intel Xeon).", "DD-RSH-CAM band edges of the host in our DFT code (2 atoms): 7 s on 16 vCPUs (AMD EPYC).", "HSE06 single point of a reference in our DFT code (1 atoms): 12 s on 8 vCPUs (AMD EPYC).", "r²SCAN+rVV10 single point, with a search for lower states, in our DFT code, 2 runs (54 to 55 atoms): 51 to 90 s each on 8 vCPUs (AMD EPYC, Intel Xeon).", "r²SCAN+rVV10 single point of a reference in our DFT code (1 atoms): 4 s on 8 vCPUs (Intel Xeon)."]}